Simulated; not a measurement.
{"property": "hyperfine couplings of a paramagnetic defect, as ESR and ENDOR would see them", "host": "zinc-blende InP", "formula": "InP", "defect": "Tc on a site of In", "symbol": "Tc_In", "charge": 2, "spin_S": "1", "method": "Every coupling is calculated by DFT, and not measured, in the plane-wave PAW program VASP 6.6.1 (a patched build), with the tensors as in Szász, Hornos, Marsman and Gali (Phys. Rev. B 88, 075202). Each is under its method's name: the screened hybrid HSE06; DD-PBE0, an unscreened hybrid with a share of 1/ε∞ = 0.103 of exact exchange (with ε∞ from r²SCAN in our DFT code); the meta-GGA r²SCAN; or the GGA PBEsol. With less exact exchange a trapped carrier tends to spread further. The cell has 216 sites, on r²SCAN's lattice from our DFT code, with one mean-value k-point, a cutoff of 400 eV and the PAW files In, P_GW and Tc_sv_GW. The starting structure and the spin came from an earlier search over sites, shapes and spins, in r²SCAN and HSE06 in our DFT code. HSE06 relaxed it at that spin, aiming at forces under 0.05 eV/Å. Each method was then made self-consistent at that one structure and spin, from HSE06's orbitals. To show the one k-point's error, which is probably smaller in the hybrids, PBEsol was also run on a 2×2×2 Monkhorst–Pack mesh. The contact term includes VASP's perturbative term for the core's polarisation at Tc, which VASP finds with a GGA's potential in every method. It leaves out the frozen core's polarisation at In and P. No quadrupole coupling is given for In, as the field gradient there depends too much on the PAW file or on spin–orbit coupling. No zero-field splitting is given, since this method can't give one for spins on heavier atoms or on separate anions. The calculation is scalar-relativistic, with no spin–orbit coupling, and so has no g shift and no orbital term. It has no vibrations either. Nuclear spins, moments and abundances are from EasySpin's table, after Stone (IAEA INDC(NDS)-0658 and 0650).", "lab_check": "For transition-metal guests' own nuclei, the method missed its check against 28 measured couplings: HSE06's median error in a coupling's size was 39%, with 8 within 30%. DD-PBE0's was 39%, r²SCAN's 51% and PBEsol's 48%. Even the 16 d³ and d⁵ ions of V to Fe, which have little orbital moment, were all too small in size in HSE06, by 30 to 57%. The 5 d⁷ and d⁸ ions of Co, Ni and Cu, whose orbital term is left out, were all too large, by 15 to 216%. For nuclei other than transition-metal guests' own, the method passed its check against 73 measured couplings of 45 centres: HSE06's median error in a coupling's size was 7%, with 65 within 30%. DD-PBE0's was 7%, r²SCAN's 10% and PBEsol's 19%. HSE06's median error in 16 measured quadrupole couplings' sizes was 8%, and 58 of 71 centres had the point group of their source's model. Signs weren't checked, and many of the measured values were read from abstracts or from others' tables. Another 8 measured centres have no finished calculation.", "known_error": "In tests in HSE06 on a few centres, the largest coupling of the atom with the most spin changed by up to 7% in a cell twice as large (5 centres, in SiC, AlN, Si₃N₄ and HfO₂), by up to 3% with a higher cutoff and finer grids (9 centres), and by under 1% when relaxed further (10). In the first two of those tests, weaker couplings changed by up to 11% and 6%. All of those were at the Γ point. For five more centres in smaller cells of InGaZnO₄, In₂O₃ and ZnO, three of them at a mean-value point, the higher cutoff and finer grids changed none by over 4%. In narrower gaps the spin reaches further, and the errors are larger: for Se⁺ in Si, in PBEsol, 512 sites on a mesh changed the nearest Si's coupling by about 20%, and a weaker one by over a factor of two. Each PAW file was tested on a few small radicals or free ions, against all-electron X2C in PySCF in the same functional, with the coupling's operator by our own code. Each isotope below has VASP's error in a for the worst test with s-like spin, and for the worst with pure p or d spin, whose a comes from polarisation alone, where there was such a test. Those errors are percentages of the all-electron HSE06 value, and a positive one lies on the side away from zero. With p or d spin, much of r²SCAN's and PBEsol's difference from HSE06 in a is this error in the core's treatment, so b and the atoms' spins compare the functionals more fairly. The field gradients weren't tested in that way. Quadrupole couplings of B, Zn, Ga, Ge and In may be somewhat off. Searching 47 defects again, with three times the random moves, found a state that was over 0.1 eV lower at 5 of their 154 stable charges (3%), all in oxides.", "definitions": "Couplings are for H = S·A·I, with the state's whole spin S, and include the sign of the isotope's magnetic moment. The isotropic part a is the contact term. The axial part b is half of the dipolar principal value of largest size, so an axial tensor has a + 2b along its axis and a − b across it. At g = 2, 28.0 MHz splits a line by 1 mT. Vzz is the electric field gradient's principal value of largest size, and η is |Vxx − Vyy|/|Vzz|. In the methods other than HSE06, b and Vzz are from the principal values whose axes lie nearest to HSE06's. An atom's spin is the net spin, in electrons, of all the space that is nearer to it than to any other atom, so a vacancy's is shared among its neighbours. The parts by angular momentum are those within its PAW sphere, which misses much of a diffuse orbital and can take in some of a neighbour's. Places are in Å from the defect's middle. They and the axes are in the Cartesian frame of the primitive cell below. A small v is a vacancy.", "notes": ["Spin lies in the d shell of Tc. Except in high-spin d⁵ and octahedral d³, the missing orbital term can change its couplings by up to a factor of three, or even their sign."], "structure_in_HSE06": {"in_words": "One Tc lies on a 4-fold site of In, with 4 P at 2.30 to 2.31 Å.", "atoms_as_element_x_y_z_spin": ["Tc 0.00 0.00 0.00 1.43", "P -1.33 1.33 -1.33 0.01", "P -1.34 -1.33 1.33 0.01", "P 1.33 -1.33 -1.35 0.01", "P 1.33 1.34 1.33 0.01"]}, "spin_on_all_atoms_by_element": {"HSE06": {"In": 0.32, "P": 0.26, "Tc": 1.43}, "DD-PBE0": {"In": 0.34, "P": 0.45, "Tc": 1.21}, "r²SCAN": {"In": 0.33, "P": 0.41, "Tc": 1.25}, "PBEsol": {"In": 0.36, "P": 0.66, "Tc": 0.99}, "PBEsol on the mesh": {"In": 0.36, "P": 0.66, "Tc": 0.99}}, "isotopes": {"⁹⁹Tc": {"I": "9/2", "γ/2π_MHz/T": 9.629, "Q_barn": -0.129, "natural_abundance_percent": 0.0, "tests_on_radicals": {"with pure d spin": {"all_electron_a_in_HSE06_MHz": -621, "VASP's_error_percent": {"HSE06": 1, "r²SCAN": 2, "PBEsol": 0}}}}, "¹¹⁵In": {"I": "9/2", "γ/2π_MHz/T": 9.386, "Q_barn": 0.77, "natural_abundance_percent": 95.71, "tests_on_radicals": {"with s-like spin": {"all_electron_a_in_HSE06_MHz": 3007, "VASP's_error_percent": {"HSE06": -1, "r²SCAN": 1, "PBEsol": 4}}, "with pure p spin": {"all_electron_a_in_HSE06_MHz": -489, "VASP's_error_percent": {"HSE06": 8, "r²SCAN": 53, "PBEsol": 2}}, "VASP's_error_in_b_in_HSE06_percent": 2}}, "³¹P": {"I": "1/2", "γ/2π_MHz/T": 17.251, "natural_abundance_percent": 100.0, "tests_on_radicals": {"with s-like spin": {"all_electron_a_in_HSE06_MHz": 1159, "VASP's_error_percent": {"HSE06": 2, "r²SCAN": -4, "PBEsol": 3}}, "with pure p spin": {"all_electron_a_in_HSE06_MHz": 131, "VASP's_error_percent": {"HSE06": 14, "r²SCAN": -21, "PBEsol": 31}}, "VASP's_error_in_b_in_HSE06_percent": -1}}}, "about_the_shells": "No symmetry was imposed on the runs. The approximate point group has those of the crystal's operations that keep the nearby atoms within 0.07 Å (0.2 Å in a flexible network, if its bonds match), and the main spins and their couplings within 15%, in HSE06 or on a mesh if one was run. Spins and tensors are averaged over it, since the supercell and its k-point often have less symmetry than the defect. Where they split like nuclei by more than that, the group found is too low. A shell is the nuclei of one element that lie about as far from the defect's middle and whose principal values match within about 5% of the largest, by symmetry or by chance. Its values are their mean, and its place, neighbours and axis are those of one of them. Only the defect's own atoms, those with the most spin and the most strongly coupled are given, and none that lies nearly as close to the defect's image in the next cell. The values are for one frozen structure, whose spin can be gathered on fewer atoms than ESR finds. A real centre that hops or tunnels between like distortions shows their average, and one on another of the host's sites may differ.", "approximate_point_group": "Td", "shells": [{"nucleus": "⁹⁹Tc", "count": 1, "role": "the defect's own and the one with the most spin in HSE06", "place_Å": "0.00 0.00 0.00", "neighbours": "4 P at 2.30 to 2.31 Å", "spin_on_each_atom": {"HSE06": 1.425, "DD-PBE0": 1.212, "r²SCAN": 1.253, "PBEsol": 0.986, "PBEsol on the mesh": 0.987}, "spin_in_its_sphere_in_HSE06": {"s": 0.009, "p": -0.002, "d": 1.252, "f": -0.001}, "isotropic_a_MHz": {"HSE06": -165, "DD-PBE0": -133, "r²SCAN": -124, "PBEsol": -81.4, "PBEsol on the mesh": -83.0}, "core's_part_of_a_in_HSE06_MHz": -59.4, "axial_b_MHz": {"HSE06": 0.0, "DD-PBE0": 0.0, "r²SCAN": 0.0, "PBEsol": 0.0, "PBEsol on the mesh": 0.0}, "principal_values_in_HSE06_MHz": [-165, -165, -165], "quadrupole_coupling_eQVzz/h_MHz": {"HSE06": 0.0, "DD-PBE0": 0.0, "r²SCAN": 0.0, "PBEsol": 0.0, "PBEsol on the mesh": 0.0}}, {"nucleus": "¹¹⁵In", "count": 12, "place_Å": "2.94 0.05 -2.96", "from_the_nearest_atom_with_the_most_spin_Å": 4.17, "neighbours": "4 P at 2.54 to 2.67 Å", "spin_on_each_atom": {"HSE06": 0.023, "DD-PBE0": 0.024, "r²SCAN": 0.024, "PBEsol": 0.023, "PBEsol on the mesh": 0.023}, "spin_in_its_sphere_in_HSE06": {"s": 0.004, "p": 0.022, "d": 0.002}, "isotropic_a_MHz": {"HSE06": 42.6, "DD-PBE0": 43.2, "r²SCAN": 45.0, "PBEsol": 50.2, "PBEsol on the mesh": 50.0}, "axial_b_MHz": {"HSE06": 6.38, "DD-PBE0": 6.52, "r²SCAN": 6.68, "PBEsol": 6.13, "PBEsol on the mesh": 6.13}, "principal_values_in_HSE06_MHz": [55.4, 36.4, 36.0], "axis_of_b_in_HSE06": "-0.60 -0.54 0.60"}, {"nucleus": "³¹P", "count": 4, "place_Å": "-1.34 -1.33 1.33", "from_the_nearest_atom_with_the_most_spin_Å": 2.31, "neighbours": "1 Tc at 2.31 Å and 3 In at 2.67 Å", "spin_on_each_atom": {"HSE06": 0.014, "DD-PBE0": 0.039, "r²SCAN": 0.03, "PBEsol": 0.054, "PBEsol on the mesh": 0.054}, "spin_in_its_sphere_in_HSE06": {"s": -0.003, "p": -0.014, "d": 0.01}, "isotropic_a_MHz": {"HSE06": -30.4, "DD-PBE0": -22.7, "r²SCAN": -18.7, "PBEsol": -14.5, "PBEsol on the mesh": -14.4}, "axial_b_MHz": {"HSE06": -9.13, "DD-PBE0": -7.73, "r²SCAN": -7.27, "PBEsol": -6.29, "PBEsol on the mesh": -6.29}, "principal_values_in_HSE06_MHz": [-48.7, -21.3, -21.3], "axis_of_b_in_HSE06": "-0.58 -0.58 0.58"}, {"nucleus": "³¹P", "count": 12, "place_Å": "-1.48 -1.47 -4.45", "from_the_nearest_atom_with_the_most_spin_Å": 4.91, "neighbours": "4 In at 2.54 to 2.57 Å", "spin_on_each_atom": {"HSE06": 0.011, "DD-PBE0": 0.013, "r²SCAN": 0.013, "PBEsol": 0.015, "PBEsol on the mesh": 0.015}, "spin_in_its_sphere_in_HSE06": {"s": 0.001, "p": 0.006}, "isotropic_a_MHz": {"HSE06": 6.15, "DD-PBE0": 6.04, "r²SCAN": 7.54, "PBEsol": 6.58, "PBEsol on the mesh": 6.56}, "axial_b_MHz": {"HSE06": 1.2, "DD-PBE0": 1.67, "r²SCAN": 1.58, "PBEsol": 2.12, "PBEsol on the mesh": 2.11}, "principal_values_in_HSE06_MHz": [8.54, 5.83, 4.08], "axis_of_b_in_HSE06": "0.20 0.20 0.96"}, {"nucleus": "¹¹⁵In", "count": 12, "place_Å": "2.96 -2.96 5.91", "from_the_nearest_atom_with_the_most_spin_Å": 7.24, "neighbours": "4 P at 2.55 to 2.57 Å", "spin_on_each_atom": {"HSE06": 0.002, "DD-PBE0": 0.002, "r²SCAN": 0.002, "PBEsol": 0.003, "PBEsol on the mesh": 0.003}, "spin_in_its_sphere_in_HSE06": {"p": 0.002}, "isotropic_a_MHz": {"HSE06": 3.97, "DD-PBE0": 3.9, "r²SCAN": 3.94, "PBEsol": 4.11, "PBEsol on the mesh": 4.09}, "axial_b_MHz": {"HSE06": 0.52, "DD-PBE0": 0.66, "r²SCAN": 0.62, "PBEsol": 0.74, "PBEsol on the mesh": 0.74}, "principal_values_in_HSE06_MHz": [5.01, 3.49, 3.4], "axis_of_b_in_HSE06": "0.56 -0.56 0.60"}, {"nucleus": "³¹P", "count": 12, "place_Å": "4.40 -1.47 -4.41", "from_the_nearest_atom_with_the_most_spin_Å": 6.4, "neighbours": "4 In at 2.55 to 2.58 Å", "spin_on_each_atom": {"HSE06": 0.003, "DD-PBE0": 0.005, "r²SCAN": 0.005, "PBEsol": 0.007, "PBEsol on the mesh": 0.007}, "spin_in_its_sphere_in_HSE06": {"p": 0.002}, "isotropic_a_MHz": {"HSE06": 1.71, "DD-PBE0": 1.97, "r²SCAN": 2.56, "PBEsol": 2.69, "PBEsol on the mesh": 2.68}, "axial_b_MHz": {"HSE06": 0.68, "DD-PBE0": 1.0, "r²SCAN": 0.99, "PBEsol": 1.26, "PBEsol on the mesh": 1.25}, "principal_values_in_HSE06_MHz": [3.06, 1.21, 0.86], "axis_of_b_in_HSE06": "-0.71 -0.07 0.71"}, {"nucleus": "¹¹⁵In", "count": 6, "place_Å": "5.92 0.00 -0.01", "from_the_nearest_atom_with_the_most_spin_Å": 5.92, "neighbours": "4 P at 2.55 to 2.56 Å", "spin_on_each_atom": {"HSE06": 0.0, "DD-PBE0": 0.0, "r²SCAN": 0.0, "PBEsol": 0.0, "PBEsol on the mesh": 0.0}, "isotropic_a_MHz": {"HSE06": -2.12, "DD-PBE0": -2.49, "r²SCAN": -2.55, "PBEsol": -2.95, "PBEsol on the mesh": -3.01}, "axial_b_MHz": {"HSE06": -0.1, "DD-PBE0": -0.09, "r²SCAN": -0.12, "PBEsol": -0.08, "PBEsol on the mesh": -0.08}, "principal_values_in_HSE06_MHz": [-2.32, -2.1, -1.95], "axis_of_b_in_HSE06": "0.00 -0.71 0.71"}, {"nucleus": "¹¹⁵In", "count": 12, "place_Å": "5.89 -5.89 0.00", "from_the_nearest_atom_with_the_most_spin_Å": 8.33, "neighbours": "4 P at 2.55 to 2.58 Å", "spin_on_each_atom": {"HSE06": 0.001, "DD-PBE0": 0.001, "r²SCAN": 0.001, "PBEsol": 0.002, "PBEsol on the mesh": 0.002}, "spin_in_its_sphere_in_HSE06": {"p": 0.001}, "isotropic_a_MHz": {"HSE06": 1.47, "DD-PBE0": 1.22, "r²SCAN": 1.32, "PBEsol": 1.16, "PBEsol on the mesh": 1.18}, "axial_b_MHz": {"HSE06": 0.31, "DD-PBE0": 0.41, "r²SCAN": 0.42, "PBEsol": 0.53, "PBEsol on the mesh": 0.53}, "principal_values_in_HSE06_MHz": [2.09, 1.17, 1.16], "axis_of_b_in_HSE06": "0.54 -0.54 0.64"}], "agreement_between_methods": {"about": "Each is against HSE06. The overlap is 1 − Σ|s − s′|/Σ(|s| + |s′|) over all atoms, and is 1 where their spins are the same. The counts and the mean are over the shells above that have a principal value of 5 MHz or more in HSE06, and the mean is of the changes' sizes, in the principal value whose axis lies nearest to that of HSE06's largest.", "DD-PBE0": {"overlap_of_the_atoms'_spins": 0.89, "shells_with_the_same_sign_of_a": "5 of 5", "same_strongest_shell": true, "mean_change_in_the_largest_principal_value_percent": 11}, "r²SCAN": {"overlap_of_the_atoms'_spins": 0.91, "shells_with_the_same_sign_of_a": "5 of 5", "same_strongest_shell": true, "mean_change_in_the_largest_principal_value_percent": 18}, "PBEsol": {"overlap_of_the_atoms'_spins": 0.78, "shells_with_the_same_sign_of_a": "5 of 5", "same_strongest_shell": true, "mean_change_in_the_largest_principal_value_percent": 29}}, "host_crystal": {"space_group": "F-43m", "primitive_cell_Å": ["2.9534 -2.9534 0.0000", "-2.9534 0.0000 -2.9533", "2.9534 2.9534 0.0000"], "supercell_matrix": [[-3, -6, -3], [-3, 0, 3], [-3, 0, -3]], "nearest_image_Å": 17.7}, "run_times": ["a rough start in PBEsol or PBEsol+U, an HSE06 relaxation, and the couplings in HSE06 and then in the three other methods, and in PBEsol on a mesh, in VASP (216 atoms): 58,416 s on 32 vCPUs (Intel Xeon)."]}